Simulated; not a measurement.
{"formula": "Mo2Se3S", "space_group": "P3m1", "property": "point defect", "of": {"defect": "N on S's site"}, "method": {"name": "r²SCAN+rVV10 supercell at one k-point, searched from several starting structures in PBEsol, corrected for its size, and set against HSE06's band edges", "program": "VASP 6.6.1, with our DFT code for the band edges and the permittivity, and pydefect 0.10.1 for the correction", "known_error": "Twenty-four acceptors' levels were 0.26 eV from measured ones on average, and mostly too deep; formation energies were 0.5 eV off for Schottky and Frenkel pairs, nearly all in halides, and a like calculation of neutral oxygen vacancies was 0.8 eV off."}, "notes": ["Charges from +1 to −1 were calculated, in a supercell of 54 atoms whose images lie 9.8 Å apart. There, at one mean-value k-point, away from Γ, VASP relaxed six defect structures with PBEsol, and then, with r²SCAN+rVV10, the best at each charge that the defect held. A relaxation stops, often at its first step in the second functional, once it is predicted to gain under 4 meV more in the first or 8 meV in the second, and that gain is counted. One that runs out of steps may have up to 50 meV left. The size correction (after Kumagai and Oba) uses a static permittivity of 6.6 to 16.1 by axis.", "N₂ is taken as no richer than at 1000 K and 1 bar, and all else is at 0 K.", "Only the nearest neighbours are listed, so longer bonds may be left out."], "caution": "Some of these results are doubtful; see the notes after them.", "structure": {"cell": {"a": 3.271, "c": 12.923}, "sites": [["Mo", "1a", 0, 0, 0], ["Mo", "1b", "1/3", "2/3", 0.4902], ["Se", "1a", 0, 0, 0.361], ["Se", "1a", 0, 0, 0.6193], ["Se", "1b", "1/3", "2/3", 0.8699], ["S", "1b", "1/3", "2/3", 0.117]], "relaxed_in": "r²SCAN+rVV10", "starting_structure": "a calculated one from the Open Quantum Materials Database"}, "values": {"host_band_gap_eV": 1.22, "stable_charges": [0, -1], "transition_levels": [{"charges": "0/-1", "above_valence_band_eV": 0.32, "below_conduction_band_eV": 0.9}], "formation_energy_with_fermi_level_at_valence_band_top_eV": {"0": 1.67, "-1": 1.99}, "formation_energy_with_fermi_level_in_mid_gap_eV": 1.38, "growth_for_these_energies": {"favours_the_defect": "most", "chemical_potentials_from_elements_at_0_K_eV": {"N": -1.03, "S": -1.38}, "in_equilibrium_with": ["the phases into which the crystal would decompose, in its place", "N₂ gas at 1000 K and 1 bar", "solid MoSe₂ from the Materials Project", "solid Mo₅N₆ (structure by analogy)"]}, "unpaired_electrons": {"0": 1, "-1": 0}}, "ground_state": {"method": "r²SCAN+rVV10", "program": "our DFT code", "energy_above_hull_meV_per_atom": 7, "magnetic_order": "none"}, "notes_on_the_results": {"notes": ["Aligned by the mean electrostatic potential, HSE06's valence-band top lies 0.23 eV below r²SCAN+rVV10's, and its conduction-band bottom 0.12 eV above r²SCAN+rVV10's, whose gap is 0.86 eV with the supercell's settings. Unless it is said below, a deep level stays put while those edges move, so its depth changes by that edge's shift.", "At a charge of 0 the hole has a wide orbital made of the band's own states, so that hole's energy is counted from the valence-band top, and moves with it from r²SCAN to HSE06.", "At a charge of −1, it has 3 Mo at 2.02 Å, where S had 3 Mo at 2.42 Å, and lies 0.5 Å off the site. At a charge of 0, with one unpaired electron and 60% of the atoms' spin on three Mo and one N, it has 3 Mo at 2.01 Å, where S had 3 Mo at 2.42 Å, and lies 0.5 Å off the site.", "These energies put the crystal 7 meV per atom above its competing phases of other formulas, which is within the functional's error, so it is taken as level with them, which narrows the chemical potentials' range or fixes them.", "The following capture's numbers are only for information, and aren't settled, since a carrier has a wide orbital, which so small a cell confines. At a charge of 0 the defect can capture an electron from the conduction-band bottom, which frees 0.90 eV. The atoms then move, by 0.5 amu^½ Å in mass-weighted distance, and give 0.03 eV to phonons, so the emission peaks at 0.87 eV. They relax too little within the cell for the phonons' energy to be told from noise, but by a classical estimate the band is 0.10 eV wide at half its height at 300 K. As it came, that energy is 50 meV, for a Huang–Rhys factor of 0.6, which is only for information. The two states' parabolas cross 6.0 eV up, which is the classical barrier to capture without light. Any error in HSE06's gap passes into these energies.", "These further numbers aren't settled. At a charge of 0 the search for a trapped hole found one that is bound by 0.47 eV, but only 14% of it lies on its leading atom. The distortion that traps the hole costs 0.07 eV, so that its light would peak at 0.67 eV.", "The remaining notes are on the crystal's structure and ground state.", "At its size, the gap in r²SCAN+rVV10 is typically 20 to 40% too narrow, by our tests, and can be under half the real one."]}, "run_times": {"this_property": ["Our DFT code, r²SCAN single point, 2 runs (6 atoms): 4 s (98 k-points) and 7 s (432 k-points) on 4 vCPUs (AMD EPYC).", "Our DFT code, r²SCAN single point with band energies, 3 runs (6 atoms, 225 k-points): from 5 s (bands at 12 k-points) to 13 s (bands at 123 k-points) on 4 vCPUs (AMD EPYC), summing to 27 s.", "Our DFT code, HSE06 single point with band energies (6 atoms, 144 k-points, bands at 2 k-points): 42 s on 16 vCPUs (AMD EPYC).", "Our DFT code, HSE06 single point (6 atoms, 144 k-points): 31 s on 16 vCPUs (AMD EPYC).", "Our DFT code, r²SCAN DFPT Γ-point phonons, permittivity and Born charges with their ground state (6 atoms, 225 k-points, 225-point k-mesh for the density and further k-points of its own for the field's response): 28 s on 16 vCPUs (AMD EPYC).", "pydefect, finite-size charge corrections, 13 runs: 2 to 3 s each on 4 vCPUs (AMD EPYC), summing to 30 s.", "Its runs, timed or not, include those on the perfect crystal, and any on an element, but not those behind its hull of competing phases."]}}